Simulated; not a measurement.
{"fragment": "Al(CH3)Br2", "formula": "AlCH3Br2", "face": "Al₃Sc(111)", "about": "Part of a network of reactions for the thermal atomic layer deposition of Al3Sc on itself. The slab was cut from the crystal at rev-vdW-DF2's lattice (a = 4.094 Å), and is 7.3 Å thick, with its lowest 50% of atoms held and Al and Sc outermost. In rev-vdW-DF2 it had the lowest surface energy of 9 endings of 5 low-index faces that aren't polar, each in its smallest cell, at chemical potentials midway between those of the film's equilibria with its two neighbouring solids. In rev-vdW-DF2's tests of this slab with Cl, CO and an adatom, a finer k-mesh than the energies' moved an energy of adsorption by up to 0.03 eV (2.3%), a wider cell (where the site was the same) by 0.04 eV (2.8%), and more held layers by 0.11 eV (7.6%), where the percentages are of those energies' mean size.", "method": "Plane-wave PAW DFT. rev-vdW-DF2 made the structures and vibrations, from starts that learned potentials proposed, and r²SCAN+rVV10, optB88-vdW and RPBE are single points on those structures. optB88-vdW is close kin to rev-vdW-DF2, so their agreement shows little, and RPBE has no dispersion, so it binds large fragments too weakly. A star marks what is adsorbed. Each fragment is alone in its cell on a clean face, where a film that grows is crowded and rough. Energies are electronic, with no zero-point energy unless they say so. The slab is Al48Sc16, with its lowest 32 atoms held, in a cell of 1.16 nm² by 25 Å, with a dipole correction. Its k-mesh is 2×2 shifted for structures and 3×3 shifted for energies, which are extrapolated from a Gaussian smearing of 0.2 eV. Each energy had a search for lower electronic states. rev-vdW-DF2's also tested for a magnet, and the other methods have spin only where it found one. Free molecules and solids were relaxed in rev-vdW-DF2 too, in cells and meshes of their own, and each method has one cutoff for them and the slab. Atoms count as bonded within 1.22 times the sum of their covalent radii plus 0.1 Å, and hollows of different stacking aren't told apart. Wavenumbers are with the slab held still, so by the reduced mass the stretch of a bond to one of its atoms is too low, by up to about half where that atom is much the lighter.", "search": "The learned potential PET-MAD relaxed 112 starts, which were made by docking it at random sites. It then tried 64 changes to the lowest. Another learned potential relaxed 144 more starts. DFT relaxed 5 of the proposed structures.", "known_errors": ["Against 9 binding energies of H, O and small molecules on Ru, Rh and Ir, derived from measurements, the mean absolute error was 0.33 eV (29% of the mean size) in rev-vdW-DF2, 0.49 (43%) in r²SCAN+rVV10, 0.33 (29%) in optB88-vdW and 0.29 (25%) in RPBE. In rev-vdW-DF2, all of them were too strong. RPBE's error is mostly that of NH₃ and two alkanes, which it binds too weakly or not at all. In rev-vdW-DF2, 7 differences between them of over 0.2 eV (0.61 on average) were 25% off, and 100% had the right sign. So rev-vdW-DF2 missed our pass mark (0.2 eV and 25%, with differences under 50% off and 85% right in sign). Trends between faces are barely tested. No measured case had a halogen, a precursor or a large ligand, or was on Mo or a compound.", "In all 26 whole reactions that were checked against tabulated enthalpies (of metal halides, carbonyls and RuO₄), all four methods put the way from the gaseous precursor to the film too far uphill, by a mean 1.6 to 1.9 eV a molecule (47% to 57% of the mean size). Their spread doesn't show this error, and how it's shared among the steps is unknown.", "A random 75 early fragments were searched again, about three times as hard and from another seed. In rev-vdW-DF2 that found a state over 0.1 eV lower (3% of a mean formation energy) in 6 of them, by at most 0.8 eV. The larger ones among them had had about 50 to 65 starts on PET-MAD, where later ones have 112."], "first_starts_that_became_something_else_on_PET-MAD": {"Al(CH3)Br* + Br*": 2, "AlBr2* + CH3*": 2}, "adsorption_energy_eV": {"reaction": "Al(CH3)Br2(g) → Al(CH3)Br2*", "rev-vdW-DF2": -1.91, "r²SCAN+rVV10": -1.97, "optB88-vdW": -1.94, "RPBE": -0.94, "range": "1.03 eV, 61% of their mean size (0.06 eV without RPBE)", "signs": "agree"}, "formation_energy_eV": {"reaction": "Al(solid) + 2 HBr(g) + CH4(g) → Al(CH3)Br2* + 1.5 H2(g)", "rev-vdW-DF2": -3.43, "r²SCAN+rVV10": -3.52, "optB88-vdW": -3.7, "RPBE": -2.36, "range": "1.34 eV, 41% of their mean size (0.27 eV without RPBE)", "signs": "agree"}, "desorption": {"about": "Whole, by detailed balance with an ideal gas, assuming that every collision sticks with no barrier, on 15 sites a nm². It may react sooner. The adsorbate's atoms vibrate harmonically on a rigid slab, with imaginary modes and those under 50 cm⁻¹ raised to that, which understates the entropy of what is loosely bound.", "°C": [200, 300, 400], "rev-vdW-DF2_zero_point_change_on_adsorbing_eV": 0.0, "free_energy_of_adsorption_at_10_Pa_eV": {"rev-vdW-DF2": [-0.61, -0.36, -0.1], "r²SCAN+rVV10": [-0.67, -0.41, -0.16], "optB88-vdW": [-0.64, -0.38, -0.13], "RPBE": [0.37, 0.62, 0.88]}, "log10_rate_constant_per_s": {"rev-vdW-DF2": [-2.8, 0.6, 2.9], "r²SCAN+rVV10": [-3.4, 0.1, 2.5], "optB88-vdW": [-3.1, 0.3, 2.7], "RPBE": [7.6, 9.2, 10.3], "range": [11.0, 9.1, 7.8], "range_without_RPBE": [0.6, 0.5, 0.4]}}, "in_rev-vdW-DF2": {"bonded": "Al to 2 Al and 1 Sc; Br to 1 Al and 1 Sc; Br to 1 Sc", "bonds_to_the_slab_Å": {"Al1–Al(s)": [2.65, 3.03], "Al1–Sc(s)": [3.15], "Br2–Sc(s)": [2.87], "Br2–Al(s)": [2.99], "Br3–Sc(s)": [2.79]}, "own_bonds_Å": {"Al1–Br2": 2.61, "Al1–Br3": 2.44, "Al1–C4": 1.96, "C4–H5": 1.1, "C4–H6": 1.1, "C4–H7": 1.1}, "bader_charge_e": -0.85, "bader_charges_e": {"Al1": 1.36, "Br2": -0.75, "Br3": -0.77, "C4": -0.7, "H5": 0.01, "H6": 0.0, "H7": 0.01}, "work_function_eV": {"clean": 4.43, "with_it": 4.57}, "d_band_centre_of_the_bonded_atoms_when_clean_eV": 1.95, "largest_move_of_a_slab_atom_Å": 0.23, "wavenumbers_cm-1": "33 38 49 52 72 86 109 128 139 165 216 274 615 652 666 1165 1393 1397 2933 3013 3016", "poses_and_their_eV_above_it_on_the_structures_mesh": [["Al to 2 Al and 1 Sc; Br to 1 Al and 1 Sc; Br to 1 Sc", 0.0], ["Al to 2 Al and 1 Sc; Br to 1 Sc; Br to 1 Al and 1 Sc", 0.01], ["Al to 2 Al and 1 Sc; Br to 1 Sc (×2)", 0.38]], "structure_Å": "Al1 0.00 0.00 2.24; Br2 1.99 -1.68 2.36; Br3 0.72 2.27 2.75; C4 -1.05 -0.63 3.78; H5 -1.97 -0.04 3.86; H6 -1.32 -1.69 3.65; H7 -0.48 -0.53 4.71; Sc(s) 0.27 2.20 0.00; Al(s) -1.23 -0.32 -0.08; Al(s) 1.76 -0.19 -0.22; Sc(s) 3.10 -2.76 -0.06"}, "doubts": ["Some of these results are doubtful; see the notes after them."], "notes_on_the_results": {"doubts": ["In DFT 2 of its 5 starts didn't stay whole, and the lowest of those became Al(CH3)Br* + Br*, so this minimum may be a high and short-lived one, whose energy is no guide to how strongly the face binds it."]}, "run_times": ["a search for a fragment's poses with the learned potential PET-MAD (71 atoms): 508 s on 16 vCPUs (AMD EPYC).", "relaxations with a learned potential, and not DFT (71 atoms): 19 s on one shared H100.", "rev-vdW-DF2 relaxation of a slab, 6 runs (64 to 71 atoms): 17 to 286 s each on 16 vCPUs (AMD EPYC).", "rev-vdW-DF2 single point on a slab, with a search for lower electronic states, 3 runs (64 to 71 atoms): 14 to 157 s each on 16 vCPUs (AMD EPYC).", "r²SCAN+rVV10 single point on a slab, with a search for lower electronic states, 2 runs (64 to 71 atoms): 59 to 114 s each on 16 vCPUs (AMD EPYC).", "optB88-vdW single point on a slab, with a search for lower electronic states, 2 runs (64 to 71 atoms): 23 to 29 s each on 16 vCPUs (AMD EPYC).", "RPBE single point on a slab, with a search for lower electronic states, 2 runs (64 to 71 atoms): 12 to 44 s each on 16 vCPUs (AMD EPYC).", "rev-vdW-DF2 force constants of an adsorbate by finite differences in the DFT code, 2 runs (71 atoms): 211 to 247 s each on 16 vCPUs (AMD EPYC)."]}